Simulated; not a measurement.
{"step": "Ni(CH2CHCH2)(Cp)* + H* → Ni(Cp)* + CH3CHCH2*", "covered_by": "H*, 3 in the cell, or 2.6 a nm²", "abbreviations": {"Cp": "cyclopentadienyl, C5H5"}, "face": "NiSi(111)", "about": "Part of a network of reactions for the thermal atomic layer deposition of NiSi on itself. The slab was cut from the crystal at rev-vdW-DF2's lattice (a = 5.156, b = 3.364, c = 5.600 Å), and is 8.2 Å thick, with its lowest 57% of atoms held and Ni and Si outermost. In rev-vdW-DF2 it had the lowest surface energy, by only 1 to 3%, of 39 endings of 9 low-index faces that aren't polar, each in its smallest cell, at chemical potentials midway between those of the film's equilibria with its two neighbouring solids. In rev-vdW-DF2's tests of this slab with Cl, CO and an adatom, a finer k-mesh than the energies' moved an energy of adsorption by up to 0.01 eV (0.8%), a wider cell (where the site was the same) by 0.009 eV (0.7%), and more held layers by 0.03 eV (2.3%), where the percentages are of those energies' mean size.", "method": "Plane-wave PAW DFT in our DFT code. rev-vdW-DF2 made the structures and vibrations, from starts that learned potentials proposed, and r²SCAN+rVV10, optB88-vdW and RPBE are single points on those structures. optB88-vdW is close kin to rev-vdW-DF2, so their agreement shows little. RPBE has no dispersion, so it binds large fragments too weakly, to the slab and to each other. A star marks what is adsorbed. Energies are electronic, with no zero-point energy unless they say so. PET-MAD ran with D3 dispersion. The slab is Ni42Si48, with its lowest 51 atoms held, in a cell of 1.16 nm² by 27.5 Å, with a dipole correction. Its k-mesh is 2×2 shifted for structures and 3×3 shifted for energies, which are extrapolated from a Gaussian smearing of 0.2 eV. Each energy had a search for lower electronic states. rev-vdW-DF2's also tested for a magnet, and the other methods have spin only where it found one. In a bond or a structure the slab's atoms are marked (s) and the layer's (l), and z is from the slab's highest atom under the layer alone. Atoms count as bonded within 1.22 times the sum of their covalent radii plus 0.1 Å, and hollows of different stacking aren't told apart. Wavenumbers are with the slab held still, so by the reduced mass the stretch of a bond to one of its atoms is too low, by up to about half where that atom is much the lighter. The layer is held still too, so the stretch of a heavy atom's bond to one of its light atoms can be several times too low. The layer's copies are spectators, and whatever the equation names is added to them. Every structure has that same count, which stay whole on the slab but are arranged anew, and its energy is taken against the layer alone, as its own search arranged it, which needn't be the lowest way. What is added can squeeze the spectators into the rest of a small cell, which can cost more than on a wide face at this coverage. Only a metal atom that is added, bare or in a complex, may bond to spectators, and not if one of its ligands is their like. Any other bond to one counts as another species, and so as another step. Whether such a layer would form, or last at a process's temperature, isn't tested here. Each reactant and product is at its lowest found, in a cell of its own with the whole layer. But Ni(CH2CHCH2)(Cp)* was sought by landing the free molecule, so a lower form may lie behind a barrier. A path may pass through such a form, and the values still count from the given one.", "the_layer_alone_in_rev-vdW-DF2": {"copies_by_their_bonds": {"H to 1 Si": 3}}, "search": "The learned potential PET-MAD began 64 scans, and refined the lowest. DFT tried 3 of its lowest paths, and a lower one may exist. Moves between sites, of the spectators too, are taken to be faster than the step.", "known_errors": ["Against 15 barriers of small molecules on Ru, Rh, Ir and NiAl, derived from measurements (three are those of functionals that match molecular beams, one of them RPBE), the mean absolute error was 0.41 eV (46% of the mean size) in rev-vdW-DF2, 0.50 (55%) in r²SCAN+rVV10, 0.35 (39%) in optB88-vdW and 0.16 (18%) in RPBE. On average rev-vdW-DF2 put the 7 from the gas 0.56 eV (77%) too low, the 5 splittings on the surface 0.29 eV (31%) too low and the 3 recombinations 0.28 eV (22%) too high. In rev-vdW-DF2, 29 differences between them of over 0.2 eV (0.87 on average) were 58% off, and 86% had the right sign. So rev-vdW-DF2 missed our pass mark (0.2 eV and 25%, with differences under 50% off and 85% right in sign). RPBE met it. Trends between faces are barely tested. No measured case had a halogen, a precursor or a large ligand, or was on Mo or a silicide.", "In all 26 whole reactions that were checked against tabulated enthalpies (of metal halides, carbonyls and RuO₄), all four methods put the way from the gaseous precursor to the film too far uphill, by a mean 1.6 to 1.9 eV a molecule (47% to 57% of the mean size). Their spread doesn't show this error, and how it's shared among the steps is unknown.", "That check is of clean faces. Among spectators only two values were checked, water's binding among O on Ru and CO's barrier to burning among O on Rh (with 0.44 of a layer, against the measured 0.5), and the mean absolute error was 0.18 eV (20% of the mean size) in rev-vdW-DF2, 0.33 (37%) in r²SCAN+rVV10, 0.18 (21%) in optB88-vdW and 0.27 (30%) in RPBE. These are too few for a pass.", "A lower arrangement may exist. A fragment that is no step's reactant has seldom had such a start.", "Of 161 random states and tops on covered faces, a search twice as long from another seed found one lower by over 0.1 eV for 29 (18%), by 1.12 eV at most, and only a higher one for 25. It found one for 1 of the 2 that had none.", "In 14 random cases with no spin in the narrower cells, VASP's r²SCAN+rVV10 gave the saddles' heights over their two ends within 0.008 eV of this program's on average (1.0% of their mean size), and 0.04 eV at worst."], "outcome": "On the lowest proposed path DFT couldn't converge this step's saddle, so the barrier is only an estimate, which may be too high or too low. The top is no stationary point: DFT relaxed it with its reacting coordinates held where PET-MAD's path was highest, and with springs on any other bond within the adsorbate that was about to part. ", "in_rev-vdW-DF2": {"apart": {"Ni(CH2CHCH2)(Cp)*": "Ni to 1 Si; C to 1 Si", "H*": "H to 1 Si"}, "at_the_top": {"bonds_to_the_slab_Å": {"Ni1–Si(s)": [2.42], "C7–Si(s)": [1.9], "H20–Si(s)": [1.51]}, "own_bonds_Å": {"Ni1–C2": 2.05, "Ni1–C5": 2.08, "C2–C5": 1.39, "C5–C7": 1.5, "Ni1–C10": 2.12, "Ni1–C12": 2.19, "C10–C12": 1.41, "Ni1–C14": 2.19, "C12–C14": 1.43, "Ni1–C16": 2.22, "C14–C16": 1.43, "Ni1–C18": 2.14, "C10–C18": 1.45, "C16–C18": 1.41}, "bader_charge_e": -1.21, "bader_charges_e": {"Ni1": 0.36, "C2": -0.11, "C5": -0.09, "C7": -0.64, "C10": -0.12, "C12": -0.09, "C14": -0.09, "C16": -0.09, "C18": -0.12}, "work_function_eV": {"the_layer_alone": 4.91, "with_it": 3.99}, "wavenumbers_cm-1": "34 55 74 89 107 132 141 173 202 243 259 299 325 367 432 483 546 557 615 654 723 732 755 758 808 811 826 857 894 896 942 950 967 1010 1030 1035 1051 1109 1116 1152 1237 1257 1319 1338 1356 1383 1395 1434 1501 1979 2894 2967 3006 3021 3107 3118 3128 3135 3148 3155", "to_the_nearest_spectators_Å": ["H19–H(l) 2.19", "H11–H(l) 2.32", "H8–H(l) 2.45"], "structure_Å": "Ni1 0.00 0.00 2.58; C2 1.64 -0.32 3.76; H3 1.82 0.53 4.42; H4 1.48 -1.28 4.25; C5 2.06 -0.27 2.44; H6 2.21 -1.24 1.95; C7 2.87 0.86 1.88; H8 2.44 1.85 2.10; H9 3.88 0.84 2.34; C10 -2.08 -0.36 2.75; H11 -2.65 -0.91 2.00; C12 -1.49 -0.90 3.90; H13 -1.49 -1.95 4.20; C14 -0.86 0.18 4.59; H15 -0.31 0.09 5.53; C16 -1.11 1.40 3.90; H17 -0.77 2.39 4.18; C18 -1.85 1.07 2.74; H19 -2.25 1.77 2.02; H20 0.95 -2.53 1.16; Si(s) -0.05 -0.16 0.17; Si(s) 3.16 0.67 0.01; Si(s) 1.62 -2.52 -0.19; H(l) -2.52 3.85 1.40; H(l) -4.10 -2.63 1.44; H(l) 2.76 4.09 1.17"}}, "notes": ["The clean face's top is no saddle.", "The two faces' tops are bound in unlike ways, so their difference includes a change of path."], "run_times": ["a search for a fragment's layers with the learned potential PET-MAD (117 atoms): 1,780 s on 16 vCPUs (AMD EPYC).", "anneals by molecular dynamics, and relaxations with a learned potential, and not DFT (93 atoms): 86 s on one shared H100.", "relaxations with a learned potential, and not DFT (93 atoms): 1 s on one shared H100.", "rev-vdW-DF2 relaxation of a slab in our DFT code, 5 runs (93 atoms): 55 to 106 s each on 16 vCPUs (AMD EPYC, Intel Xeon).", "rev-vdW-DF2 single point on a slab in our DFT code, with a search for lower electronic states, 4 runs (93 to 113 atoms): 51 to 955 s each on 16 vCPUs (AMD EPYC, Intel Xeon).", "a search for a fragment's poses with the learned potential PET-MAD (109 atoms): 1,691 s on 16 vCPUs (AMD EPYC).", "a search for a step's saddles with the learned potential PET-MAD, 2 runs (110 to 113 atoms): 4,949 to 6,693 s each on 16 vCPUs (AMD EPYC).", "a search for a fragment's poses among spectators with the learned potential PET-MAD (112 atoms): 1,094 s on 16 vCPUs (AMD EPYC).", "rev-vdW-DF2 search for a saddle and its ends in our DFT code, with the learned potential PET-MAD choosing the steps (113 atoms): 7,232 s on 16 vCPUs (Intel Xeon).", "r²SCAN+rVV10 single point on a slab in our DFT code, with a search for lower electronic states, 2 runs (93 to 113 atoms): 192 to 296 s each on 16 vCPUs (AMD EPYC, Intel Xeon).", "optB88-vdW single point on a slab in our DFT code, with a search for lower electronic states, 2 runs (93 to 113 atoms): 49 to 89 s each on 16 vCPUs (AMD EPYC, Intel Xeon).", "RPBE single point on a slab in our DFT code, with a search for lower electronic states, 2 runs (93 to 113 atoms): 46 to 63 s each on 16 vCPUs (AMD EPYC).", "rev-vdW-DF2 force constants of an adsorbate by finite differences in our DFT code, 4 runs (113 atoms): 678 to 1,320 s each on 16 vCPUs (AMD EPYC, Intel Xeon)."]}